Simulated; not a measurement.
{"material": "amorphous Si₅₅Al₄₀Ti₅ oxide", "family": "silicate glasses and oxynitrides", "design": {"base": "Si", "second": "Al", "second_percent": 40, "third": "Ti", "third_percent": 5, "fourth": null, "fourth_percent": 0, "nitrogen": 0}, "nominal_atomic_percent": {"Al": 14.29, "O": 64.29, "Si": 19.64, "Ti": 1.79}, "method": "One cell of this glass, which learned potentials quenched from the melt and DFT then relaxed. One cell's values scatter about the glass's. Springs kept the hot anions from pairing. So fast a quench leaves more disorder than a real glass has, and the composition may really crystallise or unmix. VASP then calculated the cells in r²SCAN+rVV10 at one k-point, without spin. A cell counts as relaxed if no force is over 0.15 eV/Å. A learned potential proposes how the ions follow a strain or a field, and directions in which it slides are pinned. That can leave one cell's modulus a fifth too high. The moduli are Voigt's averages, an upper bound. Neighbours are counted within 1.32 times the cation's usual distance to its three nearest anions, and their means are over the cations. The mean bond length averages each kind of bond's median. The formation energy is from the elements' crystals and molecules, whose runs had their own cutoff and k-meshes, with no correction. The electrons' responses are plain r²SCAN's. The spectrum is of independent electrons on a finer mesh, with the empty bands raised by HSE06's shift. Tauc's line is fitted where α is 30,000 to 200,000 per cm, and no gap is given where it ends well below the cells' lowest transitions. The index is at 633 nm, from ε∞ in a finite field, with that spectrum's dispersion.", "check_against_measurements": {"summary": "Against measurements on dense films and bulk glasses of oxides and oxynitrides, this method's mean error, and its root-mean-square error in a change, were: density 1% low and 5% (45 cases); Young's modulus 18% low and 21% (29 cases); index 1% high and 3% (34 cases); dielectric constant κ 3% low and 37% (76 cases); Tauc gap 13% low and 23% (31 cases, and 1 with no value). Over amorphous materials of all sorts, they were 1% high and 2% for 50 bond lengths, and 1% high and 13% for 53 coordination numbers. No formation energy or thermal conductivity was compared.", "properties": {"density": {"bar": "met", "least_change_taken_as_resolved": "12%"}, "Young's modulus": {"bar": "missed, with an error in a change of 21% (23% among films), against a bar of 11% and 64% for predicting no change", "least_change_taken_as_resolved": "26%"}, "refractive index": {"bar": "missed, with an error in a change of 4.1% among films, against a bar of 3.5% and 19% for predicting no change", "least_change_taken_as_resolved": "7%"}, "dielectric constant κ": {"bar": "missed, with an error in a change of 37% (45% among films), against a bar of 15% and 90% for predicting no change", "least_change_taken_as_resolved": "57%"}, "Tauc gap": {"bar": "missed, with an error in a change of 23%, against a bar of 9% and 39% for predicting no change", "least_change_taken_as_resolved": "26%"}, "mean bond length": {"bar": "missed, with an error in a change of 2.7% among films, against a bar of 2% and 22% for predicting no change", "least_change_taken_as_resolved": "4%"}, "mean coordination number": {"bar": "missed, with an error in a change of 13% (15% among films), against a bar of 10% and 69% for predicting no change", "least_change_taken_as_resolved": "17%"}}}, "atoms_in_the_cell": {"Al": 14, "O": 63, "Si": 19, "Ti": 2}, "density_g_per_cm3": 2.628, "youngs_modulus_gpa": 80.557, "mean_coordination": 4.086, "mean_bond_length_angstrom": 1.698, "formation_energy_ev_per_atom": -3.028, "static_dielectric_constant": 5.538, "refractive_index": 1.588, "bulk_modulus_gpa": 51.126, "shear_modulus_gpa": 32.551, "electronic_dielectric_constant": 2.483, "hse06_gap_between_levels_at_gamma_ev": 4.913, "failures": [], "structure_from_the_learned_potential": {"cubic_cell_side_angstrom": 10.875, "positions_angstrom": {"Al": [[5.845, 5.03, 8.666], [9.236, 0.523, 10.011], [1.969, 9.057, 2.534], [6.458, 1.237, 7.103], [9.96, 10.041, 1.794], [10.425, 7.291, 2.975], [1.444, 10.33, 10.819], [9.384, 0.212, 6.774], [7.098, 3.063, 1.963], [8.529, 2.948, 8.135], [0.663, 1.859, 2.095], [3.016, 9.896, 4.936], [4.411, 6.408, 6.195], [3.322, 6.002, 8.968]], "O": [[0.556, 7.184, 5.994], [10.686, 5.342, 7.726], [7.226, 4.014, 8.492], [6.13, 6.729, 8.867], [9.74, 10.332, 8.681], [6.349, 2.614, 5.999], [7.186, 5.896, 2.435], [6.458, 8.678, 10.775], [10.157, 4.995, 10.17], [4.516, 5.084, 10.07], [2.675, 1.303, 7.955], [4.355, 5.363, 1.921], [8.42, 9.323, 1.653], [3.791, 1.018, 10.33], [0.203, 8.88, 2.439], [10.012, 2.664, 4.226], [5.487, 5.94, 4.869], [10.53, 10.677, 0.225], [3.899, 3.004, 4.823], [1.302, 3.109, 5.706], [7.108, 8.479, 5.276], [1.688, 9.927, 9.146], [9.337, 9.15, 6.7], [10.582, 7.588, 8.95], [8.843, 0.462, 5.066], [8.139, 1.228, 7.723], [2.923, 10.417, 3.182], [2.416, 9.763, 6.747], [0.235, 0.591, 6.77], [8.116, 8.333, 8.885], [9.697, 6.369, 1.74], [8.834, 6.736, 6.473], [2.279, 9.154, 0.864], [4.857, 8.052, 6.561], [4.258, 1.455, 1.97], [1.825, 2.371, 3.246], [2.473, 0.834, 5.378], [3.179, 3.36, 0.597], [5.301, 1.674, 8.309], [8.012, 1.808, 2.725], [1.773, 1.066, 0.892], [10.756, 2.998, 1.09], [7.813, 6.449, 10.773], [6.139, 3.591, 3.484], [1.001, 6.46, 3.456], [8.427, 4.115, 1.021], [5.625, 1.106, 4.101], [2.882, 6.155, 5.432], [10.311, 0.652, 2.764], [5.968, 10.2, 1.835], [5.869, 3.491, 0.811], [10.327, 4.949, 5.203], [7.714, 0.209, 10.769], [9.727, 3.035, 6.879], [1.701, 5.695, 9.517], [4.223, 10.103, 8.568], [3.092, 7.661, 8.529], [6.221, 10.47, 6.655], [4.745, 9.657, 4.65], [9.39, 7.908, 4.208], [2.183, 8.458, 4.299], [4.378, 5.339, 7.622], [9.324, 2.438, 9.814]], "Si": [[2.898, 9.201, 8.342], [0.175, 5.965, 9.166], [2.388, 2.416, 4.72], [3.272, 1.758, 0.764], [1.791, 0.482, 6.895], [9.151, 1.366, 3.787], [4.49, 4.326, 0.657], [8.619, 8.082, 5.561], [9.55, 8.736, 8.369], [10.31, 6.066, 6.348], [7.077, 7.539, 9.821], [4.053, 0.835, 8.765], [1.68, 6.957, 4.814], [8.306, 5.827, 1.271], [9.759, 3.629, 0.059], [5.485, 2.592, 4.676], [7.156, 9.847, 0.792], [5.764, 9.171, 5.87], [10.56, 3.39, 5.57]], "Ti": [[4.79, 0.016, 2.95], [5.646, 5.414, 3.235]]}}, "structure_relaxed_by_dft": {"cubic_cell_side_angstrom": 10.838, "positions_angstrom": {"Al": [[5.817, 5.025, 8.644], [9.181, 0.534, 9.954], [1.95, 9.04, 2.505], [6.447, 1.214, 7.084], [9.905, 10.013, 1.772], [10.376, 7.262, 2.936], [1.42, 10.305, 10.764], [9.36, 0.192, 6.755], [7.074, 3.053, 1.959], [8.49, 2.947, 8.125], [0.657, 1.861, 2.098], [3.006, 9.862, 4.897], [4.374, 6.352, 6.189], [3.298, 5.977, 8.979]], "O": [[0.597, 7.195, 5.936], [10.816, 5.35, 7.694], [7.189, 4.004, 8.49], [6.116, 6.736, 8.741], [9.72, 10.316, 8.629], [6.353, 2.606, 5.999], [7.17, 5.895, 2.459], [6.379, 8.635, 10.729], [10.087, 4.973, 10.102], [4.532, 5.13, 10.073], [2.676, 1.296, 7.927], [4.338, 5.341, 1.964], [8.367, 9.288, 1.624], [3.777, 0.992, 10.308], [0.184, 8.862, 2.436], [9.974, 2.643, 4.249], [5.524, 5.869, 4.932], [10.472, 10.651, 0.209], [3.909, 3.017, 4.815], [1.319, 3.098, 5.718], [7.078, 8.4, 5.293], [1.654, 9.898, 9.089], [9.311, 9.102, 6.677], [10.567, 7.564, 8.942], [8.798, 0.433, 5.056], [8.126, 1.223, 7.701], [2.893, 10.405, 3.152], [2.404, 9.73, 6.698], [0.236, 0.6, 6.708], [8.119, 8.327, 8.916], [9.653, 6.388, 1.66], [8.858, 6.692, 6.5], [2.256, 9.114, 0.832], [4.78, 8.017, 6.507], [4.235, 1.498, 1.983], [1.818, 2.391, 3.239], [2.495, 0.84, 5.35], [3.166, 3.365, 0.559], [5.299, 1.645, 8.296], [7.989, 1.796, 2.709], [1.755, 1.066, 0.888], [10.725, 3.01, 1.096], [7.685, 6.381, 10.722], [6.145, 3.583, 3.478], [0.99, 6.426, 3.394], [8.389, 4.106, 1.032], [5.62, 1.104, 4.098], [2.891, 6.083, 5.341], [10.275, 0.649, 2.753], [5.921, 10.185, 1.808], [5.847, 3.484, 0.815], [10.337, 4.94, 5.185], [7.654, 0.207, 10.696], [9.71, 3.071, 6.903], [1.713, 5.681, 9.623], [4.194, 10.036, 8.543], [3.018, 7.603, 8.448], [6.188, 10.418, 6.633], [4.736, 9.621, 4.605], [9.337, 7.822, 4.19], [2.214, 8.411, 4.238], [4.319, 5.293, 7.623], [9.274, 2.426, 9.796]], "Si": [[2.86, 9.153, 8.289], [0.21, 5.95, 9.171], [2.399, 2.426, 4.708], [3.253, 1.765, 0.76], [1.79, 0.489, 6.855], [9.115, 1.351, 3.785], [4.476, 4.334, 0.677], [8.595, 8.015, 5.559], [9.541, 8.709, 8.353], [10.349, 6.056, 6.335], [7.022, 7.515, 9.764], [4.045, 0.809, 8.744], [1.695, 6.916, 4.742], [8.249, 5.817, 1.256], [9.716, 3.62, 0.064], [5.492, 2.593, 4.671], [7.097, 9.812, 0.762], [5.73, 9.121, 5.841], [10.539, 3.382, 5.581]], "Ti": [[4.761, 0.041, 2.939], [5.637, 5.408, 3.272]]}}, "run_times": ["melt and quench on the learned potential PET-MAD-S 1.6 (with VASP's single points, to correct its pressure), 6 runs (98 to 101 atoms): 4,562 to 8,018 s each on 4 vCPUs (AMD EPYC, Intel Xeon).", "r²SCAN+rVV10 relaxation in VASP, 6 runs (98 to 101 atoms): 219 to 543 s each on 16 vCPUs (AMD EPYC, Intel Xeon).", "r²SCAN response to a field in VASP, 4 runs (98 to 101 atoms): 1,116 to 1,881 s each on 16 vCPUs (AMD EPYC).", "r²SCAN+rVV10 force constants in VASP, 4 runs (98 to 101 atoms): 425 to 674 s each on 16 vCPUs (AMD EPYC).", "r²SCAN+rVV10 elastic constants in VASP, 6 runs (98 to 101 atoms): 938 to 1,543 s each on 16 vCPUs (AMD EPYC).", "HSE06 levels in VASP, 4 runs (98 to 101 atoms): 106 to 249 s each on 16 vCPUs (AMD EPYC).", "r²SCAN optical spectrum in VASP, 4 runs (98 to 101 atoms): 571 to 705 s each on 16 vCPUs (AMD EPYC)."]}